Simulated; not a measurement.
{"reaction": "[Zr(H₂O)₈]⁴⁺ + F⁻ ⇌ [ZrF(H₂O)₇]³⁺ + H₂O", "what": "Binding of F⁻, to give Zr(IV) with 1 × fluoride, at a net charge of +3", "ligand": {"name": "fluoride", "as_a_neutral_molecule": "HF", "SMILES_without_its_movable_protons,_and_with_its_donors_numbered": "[F-:1]"}, "about": "An equilibrium in water at 25 °C and infinite dilution, of the sort that decides what wet etches, cleans and polishes dissolve and keep in solution. A complex here has one central atom, and is given in its lowest form found, with whatever number of bound waters that has. Ions and ligands are crossed to fill series, so many of these species would really precipitate, polymerise or react further, or form too slowly to be seen, and none of that is considered.", "series": ["Binding of F⁻, to give M(IV) with 1 × fluoride, at a net charge of +3", "Binding of L, with a charge of −1, to give Zr(IV) with 1 × L, at a net charge of +3", "Binding of F⁻, to give Zr(IV) with n × fluoride, at a net charge of +4 − n"], "method": {"solvent": "There are two models of the water, both inside a continuum. The fuller one gives each solute 12 explicit outer waters, beyond any that are bound to its centre. The other has no outer waters. The continuum has no hydrogen bonds, and hydrates small or highly charged ions too weakly, so without outer waters a reaction that neutralises charge is often too favourable by many powers of ten.", "structures": "The learned potential OrbMol-v2, with a cheap continuum and corrections from DFT, searched the number of bound waters, the donors, the protons' places, the shape and the conformation. The lowest forms were then relaxed in B3LYP-D4 by PySCF, in C-PCM water with SMD's radii, with def2-SVP on H to F, def2-TZVP on heavier atoms (less the main groups' f functions), and diffuse functions on N, chalcogens and halogens. They were ranked by their free energy in ωB97M-V, the main method, less 8 kJ/mol for each bound water, which is our estimate of its gain from outer waters. The lowest was given outer waters, as were any close second and any likely form with one or two more bound waters, which may last only among outer ones. The lowest of those was then taken, by that method and the potential's vibrations, or by DFT's own where those were in doubt. It's used in every method. The model with no outer waters uses the form from which that cluster was begun, which needn't be its own lowest. Except under its clusters, a species is described below as it is with no outer waters.", "outer_waters": "The learned potential searched about 250 arrangements of the outer waters on that form, and B3LYP-D4 relaxed the whole of the likeliest cluster in which the solute keeps its protons and ligands. Its vibrations are from one-sided differences of DFT's forces, less the potential's estimate of their anharmonic error. A solute X has the chemical potential of X(H₂O)₁₂, less that of (H₂O)₁₂ at a twelfth of the liquid's concentration. One minimum so stands for the liquid's many arrangements. Bound waters may come off as it relaxes, which leaves more than 12 outer ones, and those further ones are subtracted at water's own chemical potential. The solute's conformation isn't searched again among the waters, so it may keep an inner hydrogen bond that they would really open. A free ligand, or an ion with only water's ligands, usually has the mean of two or three independent searches. Any CCSD(T) value with outer waters is ωB97M-V's, plus what CCSD(T) changes in the reaction without them, in which each proton is for this counted as H₃O⁺ less H₂O. There is none if a species has another form among the waters.", "free_energies": "All methods share the terms for nuclear motion: a rigid rotor with B3LYP-D4's unscaled harmonic vibrations, from differences of its forces, with Grimme's free-rotor entropy for modes under about 100 cm⁻¹. Small imaginary wavenumbers, which waters' nearly free turns often give, count as real. The terms include the spin's multiplicity and the symmetry number, which for a complex and its clusters is that of its donors on the nearest ideal polyhedron, halved if it's chiral and its ligand isn't. A linear complex has the whole molecule's, if that is larger. Other forms, conformers and orbital degeneracy aren't counted. Solutes are at 1 mol/L, and water is the pure liquid.", "stand_ins": "So it searched again, with a closed-shell element standing in for the centre, for the outer waters of [Zr(H₂O)₈]⁴⁺, and for the outer waters of [ZrF(H₂O)₇]³⁺. DFT relaxed both results with the real element, and the second was taken if it was clearly lower or a new form.", "energies": "Final energies are single points by PySCF, in the def2-TZVPD basis with density fitting, in SMD's continuum of water at 25 °C, with SMD18's radii for Br and I and at least 2 Å for each metal. Elements past Kr have def2's scalar-relativistic core potentials, and there is no other relativity, no spin–orbit coupling and no counterpoise correction. The second continuum is C-PCM, with 1.2 times the van der Waals radii (1.32 Å for H, and at least 2.4 Å for metals) and no surface tensions. The values in a vacuum are on the same structures. There most ions with two or more negative charges don't bind their last electrons, which only the basis holds in. CCSD(T) is a composite estimate of its basis limit in a vacuum, with ωB97M-V's solvation energy added: Hartree–Fock in quadruple zeta, MP2's correlation extrapolated from triple and quadruple zeta (both by PySCF), and Psi4's DLPNO-CCSD(T) less its local MP2 in triple zeta, with its normal cut-offs, but for a tight one on pairs and looser ones on triples. The bases are jun-cc-pV(n+d)Z for H, B to F and Al to Cl, cc-pwCVnZ for the d block, and aug-cc-pwCVnZ less its highest diffuse shell for the heavier p block, with core potentials from Cu on. The d block's outer cores and the heavier p block's d shells are correlated, and other cores are frozen. On 14 small reactions of ours, the local approximation was 0.014 eV (0.6% of their mean size) from canonical CCSD(T) on average, and at most 0.04 eV (3%), and bound every complex a little too weakly. ", "water": "With outer waters, a water molecule's chemical potential is the step from (H₂O)₁₂ to (H₂O)₁₃, by the means of about 16 searches of each. Without them, it's that of one molecule in the continuum, at 55.34 mol/L.", "properties": "Charges, spins and Wiberg's bond orders are of ωB97M-V's orbitals in SMD, in intrinsic atomic orbitals that are built on the free atoms' Hartree–Fock orbitals. The frontier levels are that calculation's too, where the lowest empty one is often a diffuse state, and the dipole is about the centre of mass.", "tests": "Of 464 species that were searched again with twice the starts, 13 came out over 14 kJ/mol lower with outer waters, which is 2.5 powers of ten in a constant, and 13 as much higher. The largest fall was 25 kJ/mol. Of 925 searches of outer waters on ions that had several, 1 ended over 25 kJ/mol above their middle one, or the lower of two. Such a stray is left out, but wouldn't be noticed in a complex with a ligand, which nearly always has only one. In 189 reactions with no outer waters, ωB97M-V/def2-QZVPPD was 2.9 kJ/mol from the main method on average (4.2% of their free energies' mean size). In 189 reactions with no outer waters, ωB97M-V by Psi4 was 0.9 kJ/mol from the main method on average (1.3% of their free energies' mean size).", "runs": "The runs below include those on rival forms, whose warnings needn't apply to the forms that are used."}, "results": [{"model": "with 12 outer waters", "equation": "[Zr(H₂O)₈]⁴⁺ + F⁻ ⇌ [ZrF(H₂O)₇]³⁺ + H₂O", "known_error": "Against 553 binding constants that were measured, or follow from measured constants, ωB97M-V's values with 12 outer waters were 2.5 powers of ten off on average (50% of their mean size), with a mean error of +1.8. The other methods' average misses were: PBE0-D3(BJ) 3.3, r²SCAN-D4 2.9, CCSD(T) 2.5 (on 131). Between like-charged cases that differ only in the ion or the ligand, the 2741 changes were off by 67% of their measured mean size, and 92% of the 1754 of a power of ten or more had the right sign. Within one oxidation state, the 2708 changes were off by 67% of their measured mean size, and 92% of the 1736 of a power of ten or more had the right sign. The check of ωB97M-V, whose marks were 2 powers of ten, 50% and 85%, was missed. For the 270 with a ligand that we class, like this one, as binding by one donor, the mean error was +0.3, with a standard deviation of 1.9. For the 3 with this case's charges, the mean error was +0.4. For the 8 with this ion, the mean error was −1.1, with a standard deviation of 2.5. For the 44 with this ligand, the mean error was +0.1, with a standard deviation of 1.5.", "scatter": "Independent searches of one solute's outer waters scatter by about 6 kJ/mol, which here is a standard deviation of about 1.3 in the value.", "log₁₀ K of binding": {"ωB97M-V": 10.4, "PBE0-D3(BJ)": 10.0, "r²SCAN-D4": 10.2, "CCSD(T)": 13.2}, "agreement": "The 4 methods agree in sign, and span 3.2, or 31% of ωB97M-V's value. They share the structures and the model of the water, whose errors aren't in that spread."}, {"model": "with no outer waters", "equation": "[Zr(H₂O)₈]⁴⁺ + F⁻ ⇌ [ZrF(H₂O)₇]³⁺ + H₂O", "known_error": "Against 553 binding constants that were measured, or follow from measured constants, ωB97M-V's values with no outer waters were 9.3 powers of ten off on average (185% of their mean size), with a mean error of +9.3. The other methods' average misses were: PBE0-D3(BJ) 10.0, r²SCAN-D4 10.1, LC-ωPBE-D3(BJ) 10.4, CCSD(T) 9.1 (on 188). Between like-charged cases that differ only in the ion or the ligand, the 2741 changes were off by 121% of their measured mean size, and 93% of the 1754 of a power of ten or more had the right sign. Within one oxidation state, the 2708 changes were off by 120% of their measured mean size, and 93% of the 1736 of a power of ten or more had the right sign. The check of ωB97M-V, whose marks were 2 powers of ten, 50% and 85%, was missed. For the 270 with a ligand that we class, like this one, as binding by one donor, the mean error was +6.9, with a standard deviation of 5.1. For the 3 with this case's charges, the mean error was +13.9. For the 8 with this ion, the mean error was +14.1, with a standard deviation of 4.7. For the 44 with this ligand, the mean error was +14.4, with a standard deviation of 3.7.", "log₁₀ K of binding": {"ωB97M-V": 27.4, "PBE0-D3(BJ)": 27.6, "r²SCAN-D4": 29.3, "LC-ωPBE-D3(BJ)": 26.3, "CCSD(T)": 30.2}, "agreement": "The 5 methods agree in sign, and span 3.9, or 14% of ωB97M-V's value. They share the structures and the model of the water, whose errors aren't in that spread.", "in_another_continuum": {"ωB97M-V in C-PCM": 34.0}}], "free_energy's_parts_kJ_per_mol": {"ωB97M-V energy in a vacuum": -1742.0, "ωB97M-V SMD solvation": 1578.4, "B3LYP-D4 nuclear motion, with spin and symmetry": 7.3, "total with no outer waters": -156.3, "ωB97M-V change to the model with outer waters": 96.7, "total with 12 outer waters": -59.6}, "species": [{"species": "[Zr(H₂O)₈]⁴⁺", "spin": "singlet", "coordination_number": 8, "shape": "square antiprismatic", "bonds_to_the_centre": [{"donor": "H₂O", "B3LYP-D4_lengths_Å": [2.207, 2.217, 2.217, 2.22, 2.221, 2.224, 2.224, 2.224], "ωB97M-V_bond_orders": [0.43, 0.43, 0.43, 0.42, 0.42, 0.42, 0.42, 0.42]}], "ωB97M-V_charges_e": {"Zr": 1.92, "H₂O, on average": 0.26}, "most_positive_proton": {"on": "O", "ωB97M-V_charge_e": 0.458, "B3LYP-D4_bond_length_Å": 0.972}, "ωB97M-V_levels_eV": {"highest filled": -13.255, "lowest empty": -0.4}, "ωB97M-V_dipole_D": 5.75, "ωB97M-V_SMD_solvation_energy_kJ_per_mol": -3209.0, "CCSD_T1_diagnostic": 0.012, "B3LYP-D4_zero_point_energy_kJ_per_mol": 519.2, "B3LYP-D4_symmetric_stretch_of_the_bonds_to_the_centre_cm⁻¹": 445, "symmetry_number": 8, "searched": {"relaxations by the learned potential": 264, "constitutions ranked by DFT": 9, "forms that DFT began to relax": 6}, "other_forms": [{"form": "[Zr(H₂O)₉]⁴⁺", "spin": "singlet", "shape": "tricapped trigonal prismatic", "donors": {"H₂O": 9}, "free_energy_above_it_with_no_outer_waters_kJ_per_mol": {"ωB97M-V": 27.7, "PBE0-D3(BJ)": 33.4, "r²SCAN-D4": 24.5, "LC-ωPBE-D3(BJ)": 35.6}}], "its_clusters_with_outer_waters": [{"hydrogen_bonds_given_to_the_outer_waters": 14, "hydrogen_bonds_taken_from_them": 0, "ωB97M-V_charge_on_them_e": 1.17, "B3LYP-D4_bonds_to_the_centre_Å": {"H₂O": [2.184, 2.204, 2.205, 2.205, 2.226, 2.241, 2.246, 2.283]}, "ωB97M-V_chemical_potential_less_that_with_no_outer_waters_kJ_per_mol": -105.7}, {"hydrogen_bonds_given_to_the_outer_waters": 15, "hydrogen_bonds_taken_from_them": 0, "ωB97M-V_charge_on_them_e": 1.21, "B3LYP-D4_bonds_to_the_centre_Å": {"H₂O": [2.178, 2.194, 2.211, 2.228, 2.229, 2.238, 2.26, 2.269]}, "ωB97M-V_chemical_potential_less_that_with_no_outer_waters_kJ_per_mol": -104.1}, {"hydrogen_bonds_given_to_the_outer_waters": 15, "hydrogen_bonds_taken_from_them": 1, "ωB97M-V_charge_on_them_e": 1.17, "B3LYP-D4_bonds_to_the_centre_Å": {"H₂O": [2.182, 2.195, 2.214, 2.232, 2.241, 2.248, 2.263, 2.277]}, "ωB97M-V_chemical_potential_less_that_with_no_outer_waters_kJ_per_mol": -99.6}]}, {"species": "F⁻", "spin": "singlet", "ωB97M-V_most_negative_donor's_charge_e": -1.0, "ωB97M-V_levels_eV": {"highest filled": -10.196, "lowest empty": 3.901}, "ωB97M-V_dipole_D": 0.0, "ωB97M-V_SMD_solvation_energy_kJ_per_mol": -358.7, "CCSD_T1_diagnostic": 0.0207, "B3LYP-D4_zero_point_energy_kJ_per_mol": 0.0, "symmetry_number": 1, "its_clusters_with_outer_waters": [{"hydrogen_bonds_given_to_the_outer_waters": 0, "hydrogen_bonds_taken_from_them": 5, "ωB97M-V_charge_on_them_e": -0.36, "ωB97M-V_chemical_potential_less_that_with_no_outer_waters_kJ_per_mol": -73.5}, {"hydrogen_bonds_given_to_the_outer_waters": 0, "hydrogen_bonds_taken_from_them": 4, "ωB97M-V_charge_on_them_e": -0.35, "ωB97M-V_chemical_potential_less_that_with_no_outer_waters_kJ_per_mol": -68.4}, {"hydrogen_bonds_given_to_the_outer_waters": 0, "hydrogen_bonds_taken_from_them": 4, "ωB97M-V_charge_on_them_e": -0.33, "ωB97M-V_chemical_potential_less_that_with_no_outer_waters_kJ_per_mol": -70.5}]}, {"species": "[ZrF(H₂O)₇]³⁺", "spin": "singlet", "coordination_number": 8, "shape": "dodecahedral", "bonds_to_the_centre": [{"donor": "F", "B3LYP-D4_lengths_Å": [1.95], "ωB97M-V_bond_orders": [0.77]}, {"donor": "H₂O", "B3LYP-D4_lengths_Å": [2.218, 2.23, 2.243, 2.253, 2.28, 2.281, 2.319], "ωB97M-V_bond_orders": [0.42, 0.41, 0.39, 0.39, 0.37, 0.37, 0.33]}], "ωB97M-V_charges_e": {"Zr": 1.9, "F": -0.52, "H₂O, on average": 0.23}, "most_positive_proton": {"on": "O", "ωB97M-V_charge_e": 0.454, "B3LYP-D4_bond_length_Å": 0.972}, "ωB97M-V_levels_eV": {"highest filled": -12.962, "lowest empty": 0.233}, "ωB97M-V_dipole_D": 14.78, "ωB97M-V_SMD_solvation_energy_kJ_per_mol": -1958.4, "CCSD_T1_diagnostic": 0.0139, "B3LYP-D4_zero_point_energy_kJ_per_mol": 468.1, "symmetry_number": 1, "searched": {"relaxations by the learned potential": 264, "constitutions ranked by DFT": 15, "forms that DFT began to relax": 6}, "other_forms": [{"form": "[ZrF(H₂O)₈]³⁺", "spin": "singlet", "shape": "tricapped trigonal prismatic", "donors": {"F": 1, "H₂O": 8}, "free_energy_above_it_with_no_outer_waters_kJ_per_mol": {"ωB97M-V": 18.5, "PBE0-D3(BJ)": 24.6, "r²SCAN-D4": 16.2, "LC-ωPBE-D3(BJ)": 26.1}}, {"form": "[ZrF(H₂O)₆]³⁺", "spin": "singlet", "shape": "capped octahedral", "donors": {"F": 1, "H₂O": 6}, "free_energy_above_it_with_no_outer_waters_kJ_per_mol": {"ωB97M-V": 9.4, "PBE0-D3(BJ)": 4.1, "r²SCAN-D4": 11.4, "LC-ωPBE-D3(BJ)": 3.6}}], "B3LYP-D4_harmonic_wavenumbers_cm⁻¹": "61 103 118 123 134 161 171 180 186 190 210 218 224 231 242 243 250 258 264 279 291 301 306 328 337 343 355 360 383 402 414 432 442 491 568 624 657 672 681 684 708 769 1545 1583 1589 1595 1601 1603 1667 3716 3720 3721 3723 3725 3729 3732 3788 3797 3799 3803 3805 3806 3813", "B3LYP-D4_atoms_Å": "Zr 0.000 0.000 0.000; F 0.898 1.357 -1.074; O -1.488 -1.678 -0.045; O -1.719 0.735 -1.308; O -0.127 -0.914 2.127; O 1.718 -1.396 0.146; O 1.415 1.063 1.394; O 0.242 -0.974 -2.048; O -1.282 1.388 1.186; H -1.979 -1.930 -0.845; H -1.375 -2.479 0.495; H -1.656 0.443 -2.235; H -2.636 0.563 -1.033; H -0.975 -0.835 2.596; H 0.181 -1.826 2.264; H 1.757 -2.237 -0.340; H 2.241 -1.497 0.960; H 2.191 1.523 1.032; H 1.669 0.663 2.243; H 0.114 -1.933 -2.146; H 1.034 -0.742 -2.562; H -1.014 1.640 2.086; H -2.255 1.393 1.164", "forms_compared_with_outer_waters": {"about": "Each is from its own search, and as DFT left it. Their free energies are by ωB97M-V and the learned potential's vibrations, and are unsure by about 10 kJ/mol. ", "forms": [{"form": "[ZrF(H₂O)₇]³⁺", "spin": "singlet", "shape": "square antiprismatic", "donors": {"F": 1, "H₂O": 7}, "free_energy_kJ_per_mol": 0}, {"form": "[ZrF(H₂O)₈]³⁺", "spin": "singlet", "shape": "tricapped trigonal prismatic", "donors": {"F": 1, "H₂O": 8}, "free_energy_kJ_per_mol": 39}]}, "its_clusters_with_outer_waters": [{"hydrogen_bonds_given_to_the_outer_waters": 12, "hydrogen_bonds_taken_from_them": 1, "ωB97M-V_charge_on_them_e": 0.96, "B3LYP-D4_bonds_to_the_centre_Å": {"F": [1.984], "H₂O": [2.215, 2.229, 2.245, 2.255, 2.262, 2.282, 2.292]}, "ωB97M-V_chemical_potential_less_that_with_no_outer_waters_kJ_per_mol": -86.3}], "the_first_cluster's_B3LYP-D4_atoms_Å": "Zr 0.000 0.000 0.000; F 1.234 1.175 -1.016; O -1.943 -1.143 -0.191; O -1.381 1.294 -1.275; O -0.243 -1.261 1.841; O 1.776 -1.345 0.079; O 1.381 0.966 1.553; O 0.080 -1.112 -1.961; O -1.227 1.276 1.332; H -2.408 -1.082 -1.039; H -1.989 -2.107 0.100; H -1.405 1.108 -2.253; H -2.310 1.399 -0.970; H -1.132 -1.257 2.289; H 0.076 -2.199 1.832; H 1.735 -2.259 -0.307; H 2.310 -1.418 0.921; H 2.297 1.104 1.264; H 1.423 0.584 2.458; H -0.304 -2.029 -1.990; H 0.975 -1.162 -2.405; H -1.139 1.223 2.332; H -2.184 1.395 1.115; O 1.620 -0.054 4.141; H 2.163 0.427 4.787; H 1.297 -0.841 4.611; O 0.400 -3.874 1.702; H 0.706 -4.441 2.425; H 0.976 -4.057 0.923; O -3.675 1.566 0.216; H -4.183 2.391 0.272; H -4.327 0.850 0.277; O -1.237 0.545 -3.843; H -0.805 -0.249 -3.468; H -2.064 0.225 -4.235; O -1.065 1.055 3.963; H -1.612 0.251 4.037; H -0.151 0.744 4.123; O -2.066 -3.680 0.490; H -1.242 -3.866 0.996; H -2.796 -3.764 1.144; O -2.654 -1.185 3.046; H -3.116 -2.051 2.960; H -3.178 -0.576 2.502; O 3.265 -1.550 2.283; H 3.339 -2.469 2.583; H 2.794 -1.084 3.004; O 1.601 -3.897 -0.745; H 0.816 -3.975 -1.336; H 2.328 -4.374 -1.173; O -0.817 -3.659 -1.995; H -1.190 -4.065 -2.792; H -1.453 -3.826 -1.266; O -3.923 -3.623 2.555; H -4.871 -3.544 2.361; H -3.860 -4.333 3.215; O 2.448 -1.192 -3.167; H 2.564 -1.967 -3.739; H 3.143 -1.278 -2.494"}], "run_times": ["a search by a learned potential (OrbMol-v2, with a cheap continuum), with single points by B3LYP-D4 in C-PCM water in PySCF, 3 runs (3 to 28 atoms): 18 to 315 s each on 8 vCPUs (AMD EPYC).", "relaxation of the likeliest forms by B3LYP-D4 in C-PCM water, in PySCF, 2 runs (26 to 28 atoms): 671 to 910 s each on 8 vCPUs (AMD EPYC).", "a search by a learned potential (OrbMol-v2, with a cheap continuum), with single points and forces by B3LYP-D4 in C-PCM water in PySCF, 2 runs (26 to 28 atoms): 306 to 424 s each on 8 vCPUs (AMD EPYC).", "relaxation of the likeliest forms by B3LYP-D4 in C-PCM water, in PySCF (3 atoms): 17 s on 4 vCPUs (AMD EPYC).", "vibrations by B3LYP-D4 in C-PCM water, in PySCF (3 atoms): 5 s on 4 vCPUs (AMD EPYC).", "def2-TZVPD single points in PySCF, in four functionals in SMD water, and in ωB97M-V also in C-PCM and a vacuum, 10 runs (1 to 28 atoms): 8 to 921 s each on 4 vCPUs (AMD EPYC, Intel Xeon).", "vibrations by B3LYP-D4 in C-PCM water, in PySCF, 5 runs (20 to 28 atoms): 338 to 1,192 s each on 16 vCPUs (AMD EPYC, Intel Xeon).", "a search of outer waters by a learned potential (OrbMol-v2, with a cheap continuum), 8 runs (37 to 62 atoms): 409 to 1,380 s each on 32 vCPUs (AMD EPYC, Intel Xeon).", "relaxation with outer waters by B3LYP-D4 in C-PCM water, in PySCF, 13 runs (37 to 62 atoms): 219 to 1,450 s each on 16 vCPUs (AMD EPYC, Intel Xeon).", "a search of outer waters by a learned potential (OrbMol-v2, with a cheap continuum), with a closed-shell stand-in for the centre, 5 runs (59 to 62 atoms): 1,378 to 2,415 s each on 32 vCPUs (AMD EPYC, Intel Xeon).", "vibrations with outer waters by B3LYP-D4 in C-PCM water, in PySCF, 15 runs (37 to 61 atoms): 590 to 2,476 s each on 32 vCPUs (AMD EPYC, Intel Xeon).", "def2-TZVPD single points in PySCF, in three functionals in SMD water, 5 runs (59 to 62 atoms): 831 to 1,033 s each on 32 vCPUs (AMD EPYC).", "single point by B3LYP-D4 in C-PCM water, in PySCF (1 atoms): 10 s on 4 vCPUs (AMD EPYC).", "def2-TZVPD single points in PySCF, in three functionals in SMD water, 3 runs (37 atoms): 510 to 528 s each on 8 vCPUs (AMD EPYC)."]}